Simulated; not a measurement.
{"formula": "Co4Nb2O9", "space_group": "P-3c1", "property": "relaxed structure and ground state", "method": {"name": "PBE0", "program": "dft", "in_general": "The crystal is relaxed with density functional theory in a plane-wave PAW code, using PBE0, a hybrid functional with a quarter of exact exchange, with spin. DFT starts from a learned potential's guess (PET-MAD or PET-OMat) where that lies near the starting structure, and from the starting structure too where the guess goes far. A few collinear magnetic orders are tried wherever a moment survives, and the relaxation keeps the starting symmetry unless such an order lowers it. All this is at 0 K, for perfectly ordered crystals, without zero-point energy, spin–orbit coupling, a Hubbard U or long-range dispersion forces. Here r²SCAN relaxes each crystal first and searches its magnetic orders. PBE0 then relaxes it again on a coarser k-mesh, and its energy is corrected to the usual mesh by the change that r²SCAN shows between the two. In HSE06, where we tested it, that leaves an error of about 2 meV per atom in an insulator, and up to 20 in a metal. Where both functionals give a crystal no moments and a gap of over 0.15 eV, and r²SCAN shows that the coarser mesh displaces its structure, that is corrected in the same way.", "caveats": ["The hcp Co that was compared keeps the crystal's symmetry. In our tests in HSE06, a state of its d orbitals with lower symmetry lay up to 0.11 eV per atom below that, though still above fcc Co."]}, "notes": ["The hcp Co that was compared keeps the crystal's symmetry. In our tests in HSE06, a state of its d orbitals with lower symmetry lay up to 0.11 eV per atom below that, though still above fcc Co."], "values": {"volume_Å3_per_atom": 10.87, "density_g_per_cm3": 5.76, "formation_energy_eV_per_atom": -2.116, "band_gap_eV": 4.19, "least_direct_gap_eV": 4.21, "magnetic_order": "antiferromagnetic", "net_spin_moment_μB_per_formula_unit": 0.0, "largest_atomic_spin_moment_μB": 2.62}, "structure": {"cell": {"a": 5.169, "c": 14.091}, "sites": [["Co", "4d", "1/3", "2/3", 0.0155], ["Co", "4d", "1/3", "2/3", 0.3049], ["Nb", "4c", 0, 0, 0.1417], ["O", "6f", 0.2865, 0, 0.25], ["O", "12g", 0.0226, 0.3403, 0.9155]], "relaxed_in": "PBE0", "starting_structure": "a measured one from the Crystallography Open Database", "before_relaxation": {"space_group": "P-3c1", "cell": {"a": 5.174, "c": 14.146}, "sites": [["Co", "4d", "1/3", "2/3", 0.0138], ["Co", "4d", "1/3", "2/3", 0.307], ["Nb", "4c", 0, 0, 0.1422], ["O", "6f", 0.2876, 0, 0.25], ["O", "12g", 0.0235, 0.3414, 0.9153]]}}, "measured": ["Measured at 297 K: a = 5.174 Å and c = 14.146 Å (Acta Crystallographica E, 2006; COD 2208889). The relaxed volume is 0.6% smaller. In the measured cell, the relaxed fractional coordinates put every atom within 0.03 Å of its measured place."], "notes_on_the_results": {"notes": ["Relaxed Co₄Nb₂O₉: space group P-3c1, 30 atoms in the primitive cell, 10.87 Å³ per atom, 5.76 g/cm³", "Neighbours: Co1 has 6 O (3 at 2.07 and 3 at 2.17 Å) [CoO₆ octahedron, angles 82 to 100°]. Co2 has 6 O (3 at 2.01 and 3 at 2.27 Å) [CoO₆ octahedron, uneven bonds, angles 78 to 106°]. Nb has 6 O (3 at 1.88 and 3 at 2.13 Å) [NbO₆ octahedron, uneven bonds, angles 74 to 103°]. O1 has 2 Co at 2.01 Å and 2 Nb at 2.13 Å. O2 has 1 Nb at 1.88 Å and 3 Co (1 at 2.07, 1 at 2.17 and 1 at 2.27 Å). The shortest Co–Co distance is 2.97 Å, Nb–Nb 3.05 Å and Co–Nb 3.08 Å.", "Formation energy: −2.116 eV per atom, from ferromagnetic fcc Co (space group Fm-3m; PBE0 puts this form 130 meV per atom lower than hcp Co), bcc Nb (space group Im-3m) and O₂ molecules.", "Magnetism: antiferromagnetic, with no net moment. Spins are parallel out to 3.02 Å, and opposed in all of the Co2–Co2 pairs at 3.36 Å and in none of the Co1–Co2 pairs at 3.91 Å. The spins form (001) layers 1.6 to 2.7 Å apart, three up and three down. The moments within atomic spheres, whose radii are about 0.4 of each atom's shortest bond and so grow with it, are Co1 ±2.62, Co2 ±2.57, O2 ±0.08 μB. r²SCAN searched the magnetic orders from 53 collinear starts, and its best with opposed spins was then relaxed in PBE0, as were parallel spins. In PBE0 it lies 2.4 meV per Co below them. In r²SCAN itself, the best order with opposed spins lies 2.7 meV per Co below parallel spins.", "r²SCAN had relaxed the crystal to 10.76 Å³ per atom.", "Band gap (PBE0): 4.19 eV, indirect, from K to L. The least direct gap is 4.21 eV, at M. On this structure r²SCAN's gap is 1.01 eV, and direct, at A."]}, "run_times": {"this_calculation": ["The learned potential PET-OMat, first guess at the structure, which DFT may not use (30 atoms): 7 s on 4 vCPUs (Intel Xeon).", "r²SCAN single point, 13 runs (30 atoms): from 15 s (36 k-points, spin-polarised) to 51 s (50 k-points, spin-polarised, light settings) on 4 vCPUs, summing to 6.3 min.", "r²SCAN single point, 45 runs (spin-polarised): from 6 s (30 atoms, 50 k-points, light settings) to 64 s (60 atoms, 36 k-points, light settings) on 16 vCPUs, summing to 14 min.", "r²SCAN relaxation (30 atoms, 72 k-points, spin-polarised, 7 steps): 40 s on 16 vCPUs (AMD EPYC).", "r²SCAN single point, 5 runs (30 atoms, 50 k-points, spin-polarised, light settings): 21 to 65 s each on 16 vCPUs (AMD EPYC), summing to 3.0 min.", "PBE0 single point, 2 runs (30 atoms, 36 k-points, spin-polarised): 49 to 72 s each on 32 vCPUs (AMD EPYC).", "PBEsol+U single point, 4 runs (30 atoms, 9 k-points, spin-polarised): 6 to 7 s each on 4 vCPUs (AMD EPYC), summing to 27 s.", "PBEsol+U search for the lowest filling of the orbitals, 2 runs (30 atoms, 9 k-points, spin-polarised, light settings): 1.9 to 2.1 min each on 4 vCPUs (AMD EPYC).", "PBE0 single point, 2 runs (30 atoms, 36 k-points, spin-polarised): 1.9 to 6.7 min each on 32 vCPUs (AMD EPYC).", "PBE0 relaxation, 2 runs (30 atoms, 36 k-points, spin-polarised): 2.0 min (6 steps) and 2.5 min (7 steps) on 32 vCPUs (AMD EPYC).", "r²SCAN single point with band energies, 2 runs (30 atoms, 144 k-points, spin-polarised): 32 s (bands at 38 k-points) and 35 s (bands at 51 k-points) on 16 vCPUs (Intel Xeon).", "PBE0 single point with band energies (30 atoms, 36 k-points, bands at 2 k-points, spin-polarised): 2.3 min on 16 vCPUs (Intel Xeon).", "Together these used 15 vCPU-hours."]}}